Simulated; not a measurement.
{"formula": "Al4SnTe7", "space_group": "Pmn2_1", "property": "refractive index and optical absorption", "method": {"name": "r²SCAN+rVV10 by independent particles, moved to HSE06's gap, without excitons, local fields, phonons or spin–orbit coupling", "program": "dft", "known_error": "In our tests on 54 crystals with direct gaps over 1.2 eV, it missed the refractive index measured below the gap by 3% on average, while Abbe numbers were about a quarter too high, and absorption near the edge was often only half the measured."}, "notes": ["If p, d or f levels of Te form a band edge, spin–orbit coupling mixes them, which can brighten a weak or forbidden transition, though not one that parity forbids, and can shrink the spread between polarisations.", "The onsets share the error of HSE06's gap. In our tests on 150 semiconductors to which it gave 1 to 4 eV, HSE06 missed the measured gap by 0.3 eV on average, and was up to about 1 eV too narrow in ionic ones.", "Coordinates of k are in the reciprocal axes of the conventional cell.", "The remaining notes are on the crystal's structure and ground state.", "The gap in r²SCAN+rVV10 is typically 20 to 30% too narrow, by our tests."], "structure": {"cell": {"a": 16.596, "b": 7.197, "c": 6.816}, "sites": [["Al", "4b", 0.1249, 0.161, 0], ["Al", "4b", 0.2472, 0.6788, 0.0067], ["Sn", "2a", 0, 0.4584, 0.5389], ["Te", "2a", 0, 0.3669, 0.1021], ["Te", "4b", 0.1174, 0.1564, 0.6099], ["Te", "4b", 0.1176, 0.8284, 0.1333], ["Te", "4b", 0.2396, 0.674, 0.6154]], "relaxed_in": "r²SCAN+rVV10", "starting_structure": "a calculated one from the Alexandria database"}, "values": {"refractive_index_at_long_wavelengths": 2.76, "electronic_permittivity": 7.6, "refractive_index_at_589_nm": 3.12, "refractive_index_at_589_nm_by_polarisation": {"along a": 3.09, "along b": 3.05, "along c": 3.22}, "birefringence_at_long_wavelengths": 0.068, "birefringence_at_589_nm": 0.162, "abbe_number": null, "onset_of_direct_absorption_at_1_per_μm_eV": 2.37, "onset_above_band_gap_eV": 0.22, "onset_of_direct_absorption_at_10_per_μm_eV": 2.82, "direct_absorption_at_589_nm_per_μm": 0, "efficiency_of_an_ideal_solar_cell_0.5_μm_thick_by_direct_absorption_percent": 14.3}, "ground_state": {"method": "r²SCAN+rVV10", "program": "dft", "energy_above_hull_meV_per_atom": 36, "magnetic_order": "none"}, "notes_on_the_results": {"notes": ["Every transition is moved up by 0.39 eV, which makes the least direct gap 2.18 eV, as in HSE06. The band gap in HSE06 is 2.15 eV, and without phonons nothing is absorbed between the two.", "The transition across r²SCAN+rVV10's least direct gap, at the zone-boundary point k = (0, 0.5, 0), is weak: its Kane energy 2|p|²/m is 0.06 eV, as a mean over polarisations (0.00 along a, 0.00 along b and 0.19 along c). The first transition at that point whose mean Kane energy is 1 eV or more lies 0.90 eV higher.", "Some polarisation reaches 1 per μm at 2.31 eV, and at 2.43 eV all of them do, a spread of 0.12 eV. By axis, it is first reached at 2.43 eV along a, 2.43 eV along b and 2.31 eV along c.", "Up to 9 eV, the mean ε₂, smoothed by 0.1 eV, has a peak of 13 at 5.2 eV.", "The mean index rises by 0.4932 from 656 to 486 nm, for an Abbe number of 4.3, which doesn't count, since the crystal absorbs at or near those wavelengths.", "Sunlight (AM1.5G) offers 11.5 mA/cm² above the band gap of 2.15 eV, of which a film 500 nm thick on a mirror, with no reflection at its front, absorbs 8.4. With only the radiative loss of a perfect absorber with that gap, a film's efficiency would be 14.3%.", "Spin–orbit coupling, which is left out, narrows the band gap by 0.09 eV, but hardly changes the least direct one."]}, "run_times": {"this_property": ["HSE06 single point with band energies (24 atoms, 12 k-points, bands at 10 k-points): 47 s on 32 vCPUs (AMD EPYC).", "r²SCAN+rVV10 single point with independent-particle optics (24 atoms, 24 k-points, 12-point k-mesh for the optics, 277 bands, k·p interpolation between the k-points): 3.1 min on 4 vCPUs (AMD EPYC).", "r²SCAN+rVV10 single point with independent-particle optics (24 atoms, 24 k-points, 1 k-point for the optics, 48 empty bands): 41 s on 16 vCPUs (AMD EPYC).", "Together these used 49 vCPU-minutes."]}}